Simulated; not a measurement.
{"step": "SiCl2CH3* → SiClCH3* + Cl*", "face": "NiSi(010)", "about": "Part of a network of reactions for the thermal atomic layer deposition of NiSi on itself. The slab was cut from the crystal at rev-vdW-DF2's lattice (a = 5.156, b = 3.364, c = 5.600 Å), and is 6.7 Å thick, with its lowest 40% of atoms held and Ni and Si outermost. In rev-vdW-DF2 its surface energy is 16% above that of the lowest face that was tried, (111), at chemical potentials midway between those of the film's equilibria with its two neighbouring solids. In rev-vdW-DF2's tests of this slab with Cl, CO and an adatom, a finer k-mesh than the energies' moved an energy of adsorption by up to 0.01 eV (0.9%), a wider cell (where the site was the same) by 0.05 eV (3.9%), and more held layers by 0.03 eV (2.3%), where the percentages are of those energies' mean size. Large adsorbates in the wide cell also shift the top atoms sideways, by up to 0.5 Å, which those tests don't cover. ", "method": "Plane-wave PAW DFT in our DFT code. rev-vdW-DF2 made the structures and vibrations, from starts that learned potentials proposed, and r²SCAN+rVV10, optB88-vdW and RPBE are single points on those structures. optB88-vdW is close kin to rev-vdW-DF2, so their agreement shows little, and RPBE has no dispersion, so it binds large fragments too weakly. A star marks what is adsorbed. Each fragment is alone in its cell on a clean face, where a film that grows is crowded and rough. Energies are electronic, with no zero-point energy unless they say so. The slab is Ni40Si40, with its lowest 32 atoms held, in a cell of 1.16 nm² by 25 Å, with a dipole correction. Its k-mesh is 2×2 shifted for structures and 3×3 shifted for energies, which are extrapolated from a Gaussian smearing of 0.2 eV. Each energy had a search for lower electronic states. rev-vdW-DF2's also tested for a magnet, and the other methods have spin only where it found one. Wavenumbers are with the slab held still, so by the reduced mass the stretch of a bond to one of its atoms is too low, by up to about half where that atom is much the lighter. Reactants and products are each at their lowest found, and apart, from runs that aren't among those timed here. Atoms count as bonded within 1.22 times the sum of their covalent radii plus 0.1 Å, and hollows of different stacking aren't told apart.", "search": "The learned potential PET-MAD began 18 scans and 40 guesses with the bonds half made, and refined the lowest, which it also tried at 24 other places. Another learned potential climbed from 32 copies of the lowest tops. DFT tried 3 of the lowest paths, and a lower one may exist. Moves between sites and conformers are taken to be faster than the step. One calculator jumped between all these structures, which is the likely cause of any warning on its trajectory's energy.", "known_errors": ["Against 15 barriers of small molecules on Ru, Rh, Ir and NiAl, derived from measurements (three are those of functionals that match molecular beams, one of them RPBE), the mean absolute error was 0.41 eV (46% of the mean size) in rev-vdW-DF2, 0.50 (55%) in r²SCAN+rVV10, 0.35 (39%) in optB88-vdW and 0.16 (18%) in RPBE. On average rev-vdW-DF2 put the 7 from the gas 0.56 eV (77%) too low, the 5 splittings on the surface 0.29 eV (31%) too low and the 3 recombinations 0.28 eV (22%) too high. In rev-vdW-DF2, 29 differences between them of over 0.2 eV (0.87 on average) were 58% off, and 86% had the right sign. So rev-vdW-DF2 missed our pass mark (0.2 eV and 25%, with differences under 50% off and 85% right in sign). RPBE met it. Trends between faces are barely tested. No measured case had a halogen, a precursor or a large ligand, or was on Mo or a silicide.", "A random 162 steps were searched again on PET-MAD alone, about three times as hard and from another seed. In rev-vdW-DF2 its top was over 0.1 eV lower (about 14% of a typical barrier) in 24, and that much higher in 11. Only 10 of the lower ones were converged saddles that lead to the products, and those were at most 0.5 eV lower.", "As a test of the program alone, VASP made r²SCAN+rVV10 single points on the same structures for 1099 steps of smaller fragments without spin. Its barriers differed from our DFT code's by a mean 0.004 eV (0.6% of their mean size), and by at most 0.03."], "outcome": "The top is a saddle that was converged on DFT's forces, with a negative curvature along its mode. DFT relaxations from its two sides gave the structures before and after it. Those could stop at 0.05 eV/Å, so either may be a shelf and no true minimum.", "top_above_the_reactants_eV": {"rev-vdW-DF2": 0.34, "r²SCAN+rVV10": 0.38, "optB88-vdW": 0.37, "RPBE": 0.39, "range": "0.05 eV, 14% of their mean size (0.04 eV without RPBE)"}, "reaction_energy_eV": {"rev-vdW-DF2": -0.59, "r²SCAN+rVV10": -0.75, "optB88-vdW": -0.54, "RPBE": -0.56, "range": "0.21 eV, 34% of their mean size (0.21 eV without RPBE)", "signs": "agree"}, "rates": {"about": "By transition-state theory, at kT/h over the highest in free energy of the top and the two sides, with no tunnelling, diffusion or count of equivalent paths. Where two fragments meet, a constant is per site, and is to be multiplied by both coverages. The adsorbate's atoms vibrate harmonically on a rigid slab, with imaginary modes and those under 50 cm⁻¹ raised to that, which understates the entropy of what is loosely bound.", "°C": [200, 300, 400], "forward": {"rev-vdW-DF2_zero_point_change_to_the_top_eV": -0.03, "rev-vdW-DF2_prefactor_over_the_top_at_300_°C_per_s": "3.4e+12", "log10_rate_constant_per_s": {"rev-vdW-DF2": [9.2, 9.8, 10.2], "r²SCAN+rVV10": [8.7, 9.4, 9.9], "optB88-vdW": [8.8, 9.5, 9.9], "RPBE": [8.6, 9.3, 9.8], "range": [0.6, 0.5, 0.4], "range_without_RPBE": [0.5, 0.4, 0.3]}}, "backward": {"rev-vdW-DF2_zero_point_change_to_the_top_eV": -0.01, "rev-vdW-DF2_prefactor_over_the_top_at_300_°C_per_s": "4.1e+12", "log10_rate_constant_per_s": {"rev-vdW-DF2": [2.8, 4.5, 5.7], "r²SCAN+rVV10": [0.6, 2.7, 4.2], "optB88-vdW": [3.0, 4.7, 5.9], "RPBE": [2.6, 4.4, 5.6], "range": [2.4, 2.0, 1.7], "range_without_RPBE": [2.4, 2.0, 1.7]}}}, "in_rev-vdW-DF2": {"apart": {"SiCl2CH3*": "Si to 1 Si; Cl to 1 Ni", "SiClCH3*": "Si to 2 Si; Cl to 1 Ni", "Cl*": "Cl to 1 Si"}, "along_the_path": {"before": {"eV_against_the_top_on_the_structures_mesh": -0.26, "parting_Si5–Cl6_Å": 2.1, "bonded": "Si to 1 Si"}, "top": {"eV_against_the_top_on_the_structures_mesh": 0.0, "parting_Si5–Cl6_Å": 2.55, "bonded": "Si to 1 Si; Cl to 1 Si"}, "after": {"eV_against_the_top_on_the_structures_mesh": -0.98, "parting_Si5–Cl6_Å": 3.96, "bonded": "Si to 2 Si; Cl to 1 Si; Cl to 1 Ni"}}, "at_the_top": {"bonds_to_the_slab_Å": {"Si5–Si(s)": [2.33], "Cl6–Si(s)": [2.29]}, "own_bonds_Å": {"C1–H2": 1.1, "C1–H3": 1.1, "C1–H4": 1.1, "C1–Si5": 1.88, "Si5–Cl6": 2.55, "Si5–Cl7": 2.08}, "bader_charge_e": -0.56, "bader_charges_e": {"C1": -0.73, "H2": 0.05, "H3": 0.03, "H4": 0.04, "Si5": 1.47, "Cl6": -0.69, "Cl7": -0.74}, "work_function_eV": {"clean": 5.01, "with_it": 4.85}, "largest_move_of_a_slab_atom_Å": 0.17, "wavenumbers_cm-1": "139i 50 61 80 109 116 162 186 205 232 286 489 687 760 769 1218 1370 1376 2911 2998 3032", "structure_Å": "C1 0.00 0.00 2.87; H2 0.14 -0.49 3.85; H3 -0.75 -0.56 2.28; H4 -0.36 1.03 3.01; Si5 1.67 0.04 2.01; Cl6 1.76 -2.51 2.07; Cl7 3.02 0.59 3.49; Si(s) 2.85 0.00 0.00; Si(s) 0.80 -2.63 0.00"}}, "run_times": ["a search for a fragment's poses with the learned potential PET-MAD (87 atoms): 351 s on 16 vCPUs (AMD EPYC).", "a search for a step's saddles with the learned potential PET-MAD (87 atoms): 1,138 s on 16 vCPUs (AMD EPYC).", "rev-vdW-DF2 search for a saddle and its ends in our DFT code, with the learned potential PET-MAD choosing the steps (87 atoms): 919 s on 16 vCPUs (AMD EPYC).", "rev-vdW-DF2 relaxation of a slab in our DFT code (80 atoms): 40 s on 16 vCPUs (Intel Xeon).", "rev-vdW-DF2 single point on a slab in our DFT code, with a search for lower electronic states, 3 runs (80 to 87 atoms): 38 to 545 s each on 16 vCPUs (AMD EPYC, Intel Xeon).", "r²SCAN+rVV10 single point on a slab in our DFT code, with a search for lower electronic states, 2 runs (80 to 87 atoms): 194 to 477 s each on 16 vCPUs (AMD EPYC, Intel Xeon).", "optB88-vdW single point on a slab in our DFT code, with a search for lower electronic states, 2 runs (80 to 87 atoms): 35 to 121 s each on 16 vCPUs (AMD EPYC, Intel Xeon).", "RPBE single point on a slab in our DFT code, with a search for lower electronic states, 2 runs (80 to 87 atoms): 28 to 82 s each on 16 vCPUs (AMD EPYC, Intel Xeon).", "searches for saddles and their ends with a learned potential, and not DFT (87 atoms): 20 s on one shared H100.", "rev-vdW-DF2 force constants of an adsorbate by finite differences in our DFT code, 2 runs (87 atoms): 317 to 1,016 s each on 16 vCPUs (AMD EPYC, Intel Xeon)."]}